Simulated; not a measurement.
{"formula": "MgAg14Sb", "space_group": "Amm2", "property": "relaxed structure and formation energy", "method": {"name": "r²SCAN", "program": "dft", "known_error": "On alloys and other crystals with few anions or none in our tests, it missed measured formation enthalpies by 0.05 eV per atom and volumes by 1.5% on average. Its competing phases and elements may have used any of our builds. Put on one zero, their energies agreed within 0.13 meV per atom in nine of ten, but about one magnetic run in fifty ended in another state."}, "notes": ["A learned potential took the relaxation's first steps, and DFT finished it. No distortion of lower symmetry was looked for, except any that an order of spins or orbitals brings, so the crystal may be unstable against one.", "The values with spin–orbit coupling rest on a further run, with no atom moved. All the others leave it out.", "The hull is built from a list of measured and predicted phases of these elements, in the same method. Most of those were relaxed by a learned potential and then loosely by DFT, which in a few left the potential's cell as it was.", "In our tests the cohesive energies of 22 transition metals missed by 0.4 eV per atom on average, and a compound carries its elements' errors in proportion.", "The states at the Fermi level are averaged over about 0.1 eV.", "A label such as Ag1 counts that element's sites, in the structure's order.", "The formation energy is relative to hcp Mg, fcc Ag and rhombohedral Sb.", "Our list of phases has no other structure of this formula, so none was compared."], "values": {"formation_energy_eV_per_atom": -0.008, "energy_above_hull_meV_per_atom": 46, "cohesive_energy_eV_per_atom": 2.79, "band_gap_eV": 0.0, "states_at_fermi_level_per_eV_per_atom": 0.25, "unenhanced_sommerfeld_coefficient_mJ_per_K2_per_mol_of_atoms": 0.58, "density_g_per_cm3": 9.61, "volume_Å3_per_atom": 17.88, "magnetic_order": "none", "formation_energy_with_spin_orbit_eV_per_atom": -0.008, "band_gap_with_spin_orbit_eV": 0.0, "states_at_fermi_level_with_spin_orbit_per_eV_per_atom": 0.25, "dimensions_of_bonding": 3, "is_polar": true, "nearest_neighbours_Å": {"Ag–Ag": 2.87, "Ag–Sb": 2.92, "Mg–Ag": 2.93}, "neighbours": {"Mg": "10 Ag at 2.93 to 2.97 Å and 2 Sb at 2.94 Å [anticuboctahedron]", "Ag1, Ag2 and Ag6": "12 Ag at 2.87 to 2.95 Å [anticuboctahedron]", "Ag3": "11 Ag at 2.91 to 2.95 Å and 1 Mg at 2.96 Å [cuboctahedron]", "Ag4": "11 Ag at 2.88 to 2.98 Å and 1 Sb at 3.00 Å [cuboctahedron]", "Ag5": "2 Sb at 2.92 and 2.95 Å, 2 Mg at 2.93 and 2.94 Å and 8 Ag at 2.94 to 2.98 Å", "Ag7": "10 Ag at 2.87 to 2.99 Å, 1 Mg at 2.97 Å and 1 Sb at 2.99 Å [cuboctahedron]", "Sb": "10 Ag at 2.92 to 3.00 Å and 2 Mg at 2.94 Å [anticuboctahedron]"}, "lowest_mixture_of_other_formulas": [{"formula": "Ag", "share_of_atoms": 0.875}, {"formula": "Mg3Sb2", "space_group": "Ia-3", "share_of_atoms": 0.104, "formation_energy_eV_per_atom": -0.517, "structure_is_from": "the Materials Project"}, {"formula": "Sb", "share_of_atoms": 0.021}], "energy_above_that_mixture_meV_per_atom": 46}, "structure": {"cell": {"a": 9.571, "b": 5.878, "c": 10.169}, "sites": [["Mg", "2a", 0, 0, 0], ["Ag", "2b", 0.5, 0, 0.1663], ["Ag", "2b", 0.5, 0, 0.6659], ["Ag", "4c", 0.2523, 0, 0.8325], ["Ag", "4c", 0.255, 0, 0.33], ["Ag", "4d", 0, 0.2502, 0.2507], ["Ag", "4e", 0.5, 0.2501, 0.4152], ["Ag", "8f", 0.256, 0.2457, 0.0833], ["Sb", "2a", 0, 0, 0.5019]], "relaxed_in": "r²SCAN", "before_relaxation": {"source": "a calculated one from the Alexandria database", "space_group": "Amm2", "cell": {"a": 9.554, "b": 5.954, "c": 10.382}, "sites": [["Mg", "2a", 0, 0, 0], ["Ag", "2b", 0.5, 0, 0.1695], ["Ag", "2b", 0.5, 0, 0.6683], ["Ag", "4c", 0.2514, 0, 0.8344], ["Ag", "4c", 0.2541, 0, 0.3321], ["Ag", "4d", 0, 0.2499, 0.2508], ["Ag", "4e", 0.5, 0.25, 0.4186], ["Ag", "8f", 0.2543, 0.2452, 0.0852], ["Sb", "2a", 0, 0, 0.502]]}}, "notes_on_the_results": {"notes": ["The Mg₃Sb₂ in the mixture lies 21 meV per atom below its usual form, which is in space group P-3m1 (COD 1539534).", "The relaxed crystal is itself among the listed phases, one from Alexandria.", "No lower state came from starting with parallel spins."]}, "run_times": {"relaxation_and_ground_state": ["The learned potential PET-MAD, first guess at the structure, which DFT may not use (16 atoms): 12 s on 4 vCPUs (AMD EPYC).", "r²SCAN single point, 2 runs (16 atoms): 47 s (120 k-points, light settings) and 51 s (32 k-points, spin-polarised) on 4 vCPUs (Intel Xeon).", "r²SCAN single point, 3 runs (16 atoms): from 24 s (120 k-points, spin-polarised, light settings) to 55 s (864 k-points) on 16 vCPUs (Intel Xeon), summing to 1.9 min.", "r²SCAN relaxation, 2 runs (16 atoms, 4 steps): 24 s (144 k-points) and 96 s (864 k-points) on 16 vCPUs (Intel Xeon).", "r²SCAN single point with band energies (16 atoms, 180 k-points, bands at 178 k-points): 55 s on 16 vCPUs (Intel Xeon).", "r²SCAN single point with density of states (16 atoms, 75 k-points, 600-point k-mesh for the density of states): 31 s on 16 vCPUs (Intel Xeon).", "r²SCAN+SOC single point with density of states (16 atoms, 75 k-points, 600-point k-mesh for the density of states): 2.0 min on 16 vCPUs (Intel Xeon).", "Together these used 2.1 vCPU-hours."]}}